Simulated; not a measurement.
{"formula": "BaAl2(P2O7)2", "space_group": "P-1", "property": "point defect", "of": {"defect": "Cl on O's site", "site": ["O", "2i", 0.0747, 0.6762, 0.2627]}, "method": {"name": "HSE06 supercell at one k-point, with the atoms held where r²SCAN left them after a search in PBEsol, and corrected for its size", "program": "VASP 6.6.1, with our DFT code for the band gap and the permittivities, and pydefect 0.10.1 for the correction"}, "notes": ["The remaining notes are on the crystal's structure and ground state.", "The gap in r²SCAN is typically 20 to 30% too narrow, by our tests."], "caution": "Some of these results are doubtful; see the notes after them.", "structure": {"cell": {"a": 6.041, "b": 6.088, "c": 7.778, "alpha": 96.59, "beta": 102.3, "gamma": 104.67}, "sites": [["Ba", "1a", 0, 0, 0], ["Al", "2i", 0.3775, 0.6907, 0.2293], ["P", "2i", 0.1808, 0.4648, 0.8073], ["P", "2i", 0.4881, 0.2444, 0.3372], ["O", "2i", 0.0747, 0.6762, 0.2627], ["O", "2i", 0.2259, 0.6382, 0.9772], ["O", "2i", 0.2464, 0.6144, 0.6593], ["O", "2i", 0.3238, 0.3692, 0.2371], ["O", "2i", 0.3328, 0.3001, 0.8288], ["O", "2i", 0.4293, 0.0077, 0.2225], ["O", "2i", 0.4789, 0.2409, 0.5271]], "relaxed_in": "r²SCAN", "starting_structure": "a guess, made by putting other elements into another crystal's structure, and relaxing or resizing it with learned potentials"}, "values": {"host_band_gap_eV": 7.47, "stable_charges": [1, -1], "transition_levels": [{"charges": "+1/-1", "above_valence_band_eV": 4.14, "below_conduction_band_eV": 3.33}]}, "ground_state": {"method": "r²SCAN", "program": "our DFT code", "energy_above_hull_meV_per_atom": 0, "magnetic_order": "none"}, "notes_on_the_results": {"notes": ["Charges from +1 to −3 were calculated, in a supercell of 84 atoms whose images lie 9.6 Å apart. There, at one mean-value k-point, away from Γ, VASP relaxed 20 defect structures with PBEsol, and then, with r²SCAN, the best at each charge that the defect held. A relaxation stops, often at its first step in the second functional, once it is predicted to gain under 4 meV more in the first or 8 meV in the second, and that gain is counted. One that runs out of steps may have up to 50 meV left. The size correction (after Kumagai and Oba) uses a static permittivity of 5.5 to 7.7 by axis. Of three sites it is on the one that is lowest at a charge of +1, by 0.15 and 0.40 eV in PBEsol. Its other charges were started only there, and on another site its levels may differ. Of the seven sites that O has, only three were calculated.", "VASP then ran HSE06 on five of the defect's structures and on the perfect cell, with the atoms held. Those are the states that were stable in r²SCAN or might become so, and the hybrid hasn't tested any other charge. The valence-band top is the perfect cell's highest level, moved by r²SCAN's step from its k-point to the true top, and the gap of 7.5 eV is HSE06's by our DFT code.", "As the Fermi level rises through the gap, the defect's charge goes from +1 to −1. (+1/−1) lies 4.14 eV above the valence-band top and 3.33 eV below the conduction-band bottom. It takes more than one electron at once (negative U), and there the charge 0 lies 0.65 eV higher.", "Counting from the valence-band top, the study from r²SCAN's energies, in the same gap, has (+1/−1) at 4.08 eV.", "At a charge of +1, it has 1 P at 2.01 Å and 1 Al at 2.55 Å, where O had 1 P at 1.51 Å and 1 Al at 1.88 Å, and lies 0.7 Å off the site. At a charge of −1, it has 12 O at 2.98 to 3.63 Å, 5 P at 3.19 to 3.57 Å and 2 Ba at 3.25 to 3.28 Å, where O had 3 P at 1.51 to 3.62 Å, 1 Al at 1.88 Å, 5 O at 2.46 to 3.14 Å and 1 Ba at 3.04 Å (of which 1 Al is now 3.97 Å away), and lies 2.6 Å off the site, and 2 Ba atoms have moved 0.8 Å off their sites.", "At a charge of −1 it has moved so far that it is really an interstitial beside a vacancy. Only the nearest neighbours are listed, so longer bonds may be left out.", "HSE06 often makes so wide a gap too narrow, by a few tenths of an eV or, in the widest, by over 2 eV, so levels may lie further from one edge or both than is given, and one just inside the true gap may be missed."], "on_the_method": {"known_error": "Twenty donors' levels were 0.13 eV from measured ones on average, but the eight deeper than 0.1 eV were 0.3 off and the worst 1.2."}}, "run_times": {"this_property": ["Our DFT code, r²SCAN single point (21 atoms, 45 k-points): 14 s on 4 vCPUs (AMD EPYC).", "Our DFT code, HSE06 single point with band energies (21 atoms, 18 k-points, bands at 2 k-points): 75 s on 16 vCPUs (AMD EPYC).", "Our DFT code, r²SCAN single point with band energies (21 atoms, 80 k-points, bands at 4 k-points): 8 s on 16 vCPUs (AMD EPYC).", "Our DFT code, r²SCAN DFPT Γ-point phonons, permittivity and Born charges with their ground state (21 atoms, 45 k-points, further k-points of its own for the field's response): 46 s on 16 vCPUs (AMD EPYC).", "pydefect, finite-size charge corrections, 25 runs: 2 to 4 s each on 4 vCPUs (AMD EPYC), summing to 66 s.", "Its runs, timed or not, include those on the perfect crystal, and the semilocal search for the defect's structures."]}}